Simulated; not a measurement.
{"formula": "La7YAl8O24", "space_group": "Pm-3m", "property": "lattice thermal conductivity", "of": {"temperature_K": 300}, "method": {"name": "harmonic phonons by finite displacements in r²SCAN", "program": "Our DFT code for the forces and phonopy 4.13 for the interpolation, with our own scripts for the force constants and sums", "known_error": "In our tests of r²SCAN, 11 of 136 crystals with a measured structure had an imaginary mode, and in 7 crystals whose lowest mode was at 20i to 73i cm⁻¹, VASP's lay within 9 cm⁻¹ of it."}, "notes": ["The remaining notes are on the crystal's structure and ground state.", "The gap in r²SCAN is typically 20 to 30% too narrow, by our tests."], "caution": "Some of these results are doubtful; see the notes after them.", "structure": {"cell": {"a": 7.549}, "sites": [["La", "1a", 0, 0, 0], ["La", "3c", 0, 0.5, 0.5], ["La", "3d", 0.5, 0, 0], ["Y", "1b", 0.5, 0.5, 0.5], ["Al", "8g", 0.2514, 0.2514, 0.2514], ["O", "12i", 0, 0.2506, 0.2506], ["O", "12j", 0.5, 0.253, 0.253]], "relaxed_in": "r²SCAN", "starting_structure": "a calculated one from the Materials Project"}, "values": {"conductivity_W_per_m_K": null}, "ground_state": {"method": "r²SCAN", "program": "our DFT code", "energy_above_hull_meV_per_atom": 20, "magnetic_order": "none"}, "notes_on_the_results": {"notes": ["No conductivity was calculated, since the Boltzmann equation needs every phonon to be real.", "There are imaginary modes at 2 of the 4 wavevectors that were calculated. The lowest calculated mode is 144i cm⁻¹ at Γ. It has 100% of its kinetic energy on O. O moves furthest. So the crystal would distort at 0 K, unless zero-point motion prevents it. Heat can make such a structure stable, which harmonic phonons can't show."]}, "run_times": {"this_property": ["Our DFT code, r²SCAN single point (40 atoms, 32 k-points): 14 s on 4 vCPUs (AMD EPYC).", "Our DFT code, r²SCAN single point, 34 runs: from 15 s (40 atoms, 32 k-points) to 48 s (80 atoms, 16 k-points) on 16 vCPUs (AMD EPYC), summing to 17 min.", "Our DFT code, r²SCAN DFPT permittivity and Born charges with their ground state (40 atoms, 3×3×3 k-mesh, further k-points of its own for the field's response): 17 s on 16 vCPUs (AMD EPYC).", "phonopy, phonon spectrum and thermal properties from given force constants (40 atoms): 4 s on 4 vCPUs (AMD EPYC).", "phonopy, phonon density of states from given force constants (40 atoms): 2 s on 4 vCPUs (AMD EPYC).", "Together these used 4.7 vCPU-hours."]}}